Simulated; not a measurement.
{"formula": "BiMgPaO6", "space_group": "P312", "property": "band gap", "method": {"name": "HSE06, without phonons or spin–orbit coupling, but for the values that name the coupling", "program": "dft", "known_error": "In our three tests on gaps that end in an empty f level, HSE06 without spin–orbit coupling lay 0 to 1.1 eV above the measured optical gap."}, "notes": ["HSE06's band edges were sought on its k-mesh, at points where the ground state's bands lie at or near their edges, and where its own levels pointed to a narrower gap. So a place that symmetry doesn't fix is usually taken from those bands, and is only rough.", "The change that spin–orbit coupling makes to the gap is from HSE06 made self-consistent with it.", "Coordinates of k are in the reciprocal axes of the conventional cell.", "The remaining notes are on the crystal's structure and ground state.", "Few compounds of Pa have been made, so a missing competing phase is likelier than usual."], "values": {"band_gap_eV": 3.28, "gap_type": "indirect", "valence_top_at": "near k = (0.25, 0, 0)", "conduction_bottom_at": "Γ", "least_direct_gap_eV": 3.38, "least_direct_gap_at": "near k = (0.2, 0, 0)", "band_gap_with_spin_orbit_eV": 3.21, "least_direct_gap_with_spin_orbit_eV": 3.28}, "structure": {"cell": {"a": 5.302, "c": 4.839}, "sites": [["Bi", "1a", 0, 0, 0], ["Mg", "1c", "1/3", "2/3", 0], ["Pa", "1f", "2/3", "1/3", 0.5], ["O", "6l", 0.0052, 0.3341, 0.7627]], "relaxed_in": "r²SCAN", "starting_structure": "a calculated one from the Alexandria database"}, "ground_state": {"method": "r²SCAN", "program": "dft", "energy_above_hull_meV_per_atom": 69, "band_gap_eV": 2.2, "band_gap_with_spin_orbit_eV": 2.14, "magnetic_order": "none"}, "run_times": {"this_property": ["HSE06 single point with band energies, 2 runs (9 atoms, bands at 1 k-point): 18 s (4×4×4 k-mesh) and 21 s (96 k-points) on 16 vCPUs (Intel Xeon).", "HSE06+SOC single point with band energies (9 atoms, 4×4×4 k-mesh, bands at 1 k-point): 1.8 min on 16 vCPUs (Intel Xeon).", "Together these used 39 vCPU-minutes."]}}